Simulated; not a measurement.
{"formula": "C24H30Dy2O18P6", "space_group": "P-1", "property": "effective masses", "method": {"name": "r²SCAN+rVV10 without spin–orbit coupling or phonons, as the bare bands' conductivity masses, averaged over each edge's carriers at 300 K", "program": "Our DFT code and BoltzTraP2 26.3.1"}, "notes": ["A carrier's mass is the harmonic mean over directions.", "The distance to the next band is the least at one k-point, among the states within 0.1 eV of the edge.", "Real 4f levels, which are left out, can lie within the gap, and then take the place of a band edge.", "Values are capped at 50 mₑ. A heavier mass is only rough, and the interpolation's noise can make it far too light.", "Coordinates of k are in the reciprocal axes of the conventional cell.", "The remaining notes are on the crystal's structure and ground state.", "Dy is calculated as trivalent, with its 4f electrons held in the core, so their moment and levels are left out. Its PAW file is pslibrary's, regenerated with an added f projector that was set by agreement with VASP.", "The gap in r²SCAN+rVV10 is usually too narrow, but the 4f levels that are left out, above all Pr's and Tb's, can really lie inside a wide gap, and make the real one narrower still."], "caution": "Some of these results are doubtful; see the notes after them.", "structure": {"cell": {"a": 8.9, "b": 9.294, "c": 12.024, "alpha": 67.93, "beta": 70.09, "gamma": 64.89}, "sites": [["Dy", "2i", 0.1592, 0.2007, 0.0062], ["H", "2i", 0.0378, 0.7486, 0.497], ["H", "2i", 0.102, 0.9365, 0.7804], ["H", "2i", 0.0897, 0.8651, 0.6076], ["H", "2i", 0.1259, 0.3953, 0.3154], ["H", "2i", 0.1711, 0.5396, 0.6961], ["H", "2i", 0.1829, 0.0802, 0.4356], ["H", "2i", 0.2461, 0.7401, 0.3064], ["H", "2i", 0.2934, 0.5915, 0.2297], ["H", "2i", 0.3038, 0.2514, 0.6019], ["H", "2i", 0.3304, 0.8381, 0.9968], ["H", "2i", 0.3846, 0.428, 0.7056], ["H", "2i", 0.3691, 0.9558, 0.703], ["H", "2i", 0.4161, 0.6582, 0.8947], ["H", "2i", 0.3975, 0.4695, 0.4346], ["H", "2i", 0.4202, 0.1844, 0.3163], ["C", "2i", 0.0202, 0.6394, 0.4987], ["C", "2i", 0.0713, 0.4416, 0.3962], ["C", "2i", 0.0931, 0.5829, 0.3936], ["C", "2i", 0.1902, 0.6749, 0.2813], ["C", "2i", 0.2224, 0.8375, 0.5603], ["C", "2i", 0.2858, 0.5494, 0.7029], ["C", "2i", 0.2744, 0.9591, 0.4643], ["C", "2i", 0.3397, 0.6812, 0.598], ["C", "2i", 0.4448, 0.9294, 0.405], ["C", "2i", 0.4373, 0.2263, 0.5572], ["C", "2i", 0.51, 0.6514, 0.5378], ["C", "2i", 0.5004, 0.9377, 0.6977], ["P", "2i", 0.057, 0.8285, 0.1772], ["P", "2i", 0.2411, 0.5821, 0.8505], ["P", "2i", 0.4876, 0.0654, 0.1552], ["O", "2i", 0.0149, 0.2565, 0.8662], ["O", "2i", 0.0888, 0.0557, 0.744], ["O", "2i", 0.1012, 0.7488, 0.8579], ["O", "2i", 0.1578, 0.9318, 0.0739], ["O", "2i", 0.1912, 0.4409, 0.9481], ["O", "2i", 0.3036, 0.1156, 0.1525], ["O", "2i", 0.3956, 0.0945, 0.8776], ["O", "2i", 0.4149, 0.5795, 0.8578], ["O", "2i", 0.4399, 0.7915, 0.9399]], "relaxed_in": "r²SCAN+rVV10", "starting_structure": "a measured one from the Crystallography Open Database"}, "values": {"electron_mass_mₑ": 3.2, "electron_masses_by_direction_mₑ": {"at 8° from a": 1.4, "at 18° from the normal to the ac plane": 4.2, "normal to the ab plane": "over 50"}, "electron_density_of_states_mass_mₑ": 4.2, "effective_density_of_conduction_states_at_300_K_per_cm3": 2.1e+20, "conduction_bottom_at": "zone-boundary point k = (0, 0.5, 0)", "distance_to_the_next_conduction_band_eV": 0.05, "hole_mass_mₑ": 5.5, "hole_masses_by_direction_mₑ": {"at 3° from b": 2.1, "at 4° from [10−1]": 26, "at 22° from [1−11]": 34}, "hole_density_of_states_mass_mₑ": 5.1, "effective_density_of_valence_states_at_300_K_per_cm3": 2.9e+20, "valence_top_at": "zone-boundary point k = (0.5, 0, 0)", "distance_to_the_next_valence_band_eV": 0.19}, "ground_state": {"method": "r²SCAN+rVV10", "program": "our DFT code", "energy_above_hull_meV_per_atom": 86, "magnetic_order_without_4f_moments": "none"}, "notes_on_the_results": {"notes": ["Electrons, whose edge lies at the zone-boundary point k = (0, 0.5, 0): 1.44 mₑ at 8° from a, 4.23 at 18° from the normal to the ac plane and 550 normal to the ab plane, with a harmonic mean of 3.22. Their density-of-states mass, with all bands and valleys, is 4.16 mₑ. At the edge's own wavevector, the next band lies 0.22 eV higher. Among the states within 0.1 eV of the edge, that vertical distance falls to about 0.05 eV."], "on_the_method": {"known_error": "We have no test on bands as narrow as its electrons' and holes', whose masses depend strongly on the functional, and whose real carriers often hop as small polarons."}}, "run_times": {"this_property": ["Our DFT code, r²SCAN+rVV10 single point with band energies, 5 runs (80 atoms, 12 k-points): from 19 s (bands at 42 k-points) to 93 s (bands at 320 k-points) on 16 vCPUs (AMD EPYC), summing to 5.3 min.", "BoltzTraP2, band interpolation and Boltzmann transport (80 atoms, 7 bands, 428 irreducible k-points): 4 s on 4 vCPUs (AMD EPYC).", "Together these used 85 vCPU-minutes."]}}